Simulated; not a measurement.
{"material": "amorphous SiO₂/largely crystalline HfO₂ with an oxide layer of 50% In and 50% Ti", "family": "dipole layers between amorphous silica and largely crystalline hafnia", "design": {"dopant": "In", "codopant": "Ti", "share": 50}, "added_cations_1e14_per_cm2": {"In": 3.63, "Ti": 3.63}, "method": "Learned potentials made this structure. NEP89 quenched the two films, and PET-MAD relaxed them, and then, with every mass set to 25 u, melted the middle of the stack at 5000 K, held it at 3200 K for 4.5 ps, cooled it to 1400 K in 9 ps and then to 100 K, and relaxed it. r²SCAN at 500 eV (PAW, Γ point, dipole correction) then relaxed it for up to 12 steps, towards 0.12 eV/Å. Atoms tagged 0 stayed where the potentials put them, and those tagged 2 moved as one body. The undoped stacks' and crystalline oxides' values were calculated beforehand in the DFT code, with the same PAW files. A threshold shift is the vacuum step of a blank, which is the same stack with a layer of HfO₂, less this stack's.", "check_against_measurements": "This method missed its check: for six elements, differences between mean shifts were 0.32 V off, where 0.25 was allowed and predicting no change gives 0.44. That supports a large change's direction, and not its size. The other quantities are unchecked. No measured shift was compared for In. Measured with Ti alone, in other stacks: about +0.25 V for 1 nm of its oxide (Maeng et al., Applied Physics Letters 96, 082905, 2010).", "limits": "There is no silicon channel, gate metal or fixed charge, and the layer was put at the interface by hand. The potentials have no explicit long-range electrostatics. PET-MAD's energies favour large dipoles more than r²SCAN's do, so it probably exaggerates differences between layers. The slab's free faces can set its gap. The melt's height is fixed by an assumed volume for each oxide, which the added thickness mostly repeats.", "note": "This is one small glass. Its step scatters from glass to glass by 0.6 to 1.2 V, depending on the layer, so only the mean of many is a prediction. A state's shares are as the DFT code divides it among the atoms, and another division would give other shares.", "zero_of_the_shifts": "The blank only adds HfO₂ to HfO₂, which should shift nothing, yet its vacuum step lies 0.26 ± 0.05 V from that of the stack with no layer, for an unknown cause. So the zero of these shifts is unsure by about that much, and those from the blank were mostly more negative than the measured ones. This layer's mean shift is negative from the blank and positive from the stack with no layer, so the calculation doesn't show which way it moves a threshold.", "threshold_shift_of_all_cells_V": {"mean": -0.048, "standard_error": 0.059, "cells": 126, "mean_from_the_stack_with_no_layer": 0.223}, "r2SCAN": {"vacuum_step_hafnia_less_silica_eV": -0.486, "slab_gap_eV": 3.186, "highest_filled_state_shares": {"O": 0.94, "Si": 0.0, "Hf": 0.06, "In": 0.0, "Ti": 0.0}, "lowest_empty_state_shares": {"O": 0.23, "Si": 0.0, "Hf": 0.07, "In": 0.02, "Ti": 0.68}, "threshold_shift_V": 0.032, "largest_force_left_eV_per_angstrom": 0.105, "dopants": {"In": {"effective_coordination_number": 4.93, "oxygen_bond_angstrom": 2.13, "share_of_its_oxygens_on_Si": 0.29, "share_of_its_oxygens_on_Hf": 0.76}, "Ti": {"effective_coordination_number": 4.29, "oxygen_bond_angstrom": 1.853, "share_of_its_oxygens_on_Si": 0.33, "share_of_its_oxygens_on_Hf": 0.61}}, "Si_O_Si_bridges": 41, "oxygens_on_one_Si": 14, "O_O_bonds": 0}, "structure_from_the_learned_potentials": {"cell_angstrom": [10.5, 10.5, 29.0], "elements": "O O Si Si Si O O O Si O O Si O O Si O Si O Si Si O O O O O Si O Si O O O O Si O Si Si O O Si O O O O Si O O O O O O Si O O Si O O O O O O Si O Si O Si Si O O O Si Si O O O O O O O Hf O O Hf O Hf O Hf Hf O Hf O Hf Hf O O Hf O O O Hf O O O O O O Hf O O Hf O O Hf O O Hf O Hf O Hf O Hf Hf Hf O Hf O Hf O O O Hf O O O O O O O O O Hf O O Hf O O In Ti O Ti In O O In O O O O O O In Ti O Ti O O", "tags": "1110001110011001101110100001111000000010001001111010111100111110101110002211112111212211122112112221222112211121111121111221221112121211221111121111111111111111111111", "positions_angstrom": [[5.356, 9.468, 10.799], [9.094, 1.875, 10.191], [9.064, 4.466, 12.132], [5.177, 0.056, 6.794], [10.236, 8.836, 7.18], [8.065, 0.122, 8.493], [4.78, 3.682, 10.741], [1.953, 9.433, 9.823], [9.28, 1.971, 13.686], [1.141, 4.42, 7.574], [4.697, 5.555, 5.614], [3.474, 6.791, 13.087], [10.4, 1.674, 12.559], [2.021, 5.082, 5.209], [1.091, 3.98, 6.007], [10.416, 7.818, 10.935], [2.982, 10.103, 16.613], [6.965, 6.523, 6.757], [8.022, 0.684, 10.01], [4.816, 4.75, 9.471], [1.271, 6.741, 9.144], [5.476, 10.496, 8.357], [8.049, 6.805, 9.172], [4.266, 1.364, 6.395], [8.49, 2.088, 6.764], [3.159, 6.142, 5.739], [2.283, 10.496, 5.424], [5.228, 0.31, 9.912], [8.461, 3.3, 13.111], [1.21, 1.563, 10.301], [5.655, 6.024, 10.027], [9.384, 10.019, 6.384], [2.674, 8.983, 5.937], [4.204, 9.258, 6.515], [2.622, 1.268, 6.407], [8.585, 3.684, 6.421], [8.774, 4.814, 7.601], [2.877, 6.382, 7.326], [2.231, 0.548, 9.544], [6.706, 0.15, 6.188], [2.934, 7.616, 5.055], [1.292, 8.655, 6.769], [0.112, 9.572, 12.901], [8.154, 0.487, 6.915], [1.854, 2.555, 5.829], [8.38, 10.01, 11.057], [3.193, 4.794, 9.291], [0.028, 3.611, 18.018], [3.861, 5.741, 11.938], [9.471, 7.399, 6.987], [3.967, 4.107, 12.135], [7.084, 4.106, 5.83], [6.994, 7.59, 11.525], [10.438, 2.218, 11.034], [6.506, 1.235, 10.326], [6.226, 9.37, 13.42], [10.009, 3.853, 5.574], [5.543, 4.683, 7.977], [2.559, 9.539, 13.94], [9.72, 5.464, 13.246], [7.162, 6.367, 10.454], [4.957, 3.784, 13.418], [0.785, 8.255, 9.644], [2.164, 1.002, 7.967], [5.838, 8.602, 12.056], [2.068, 5.464, 8.39], [10.287, 3.857, 11.219], [3.727, 0.887, 10.096], [7.926, 5.167, 11.235], [8.352, 6.4, 7.62], [6.032, 5.204, 6.504], [10.206, 9.215, 8.761], [9.378, 3.356, 22.3], [1.873, 10.217, 21.681], [4.352, 9.636, 15.867], [3.883, 6.151, 14.512], [1.698, 6.19, 17.94], [7.531, 7.902, 16.01], [3.315, 8.617, 22.13], [4.94, 3.944, 19.127], [2.629, 5.321, 20.038], [7.723, 7.676, 17.951], [9.957, 8.7, 23.945], [5.897, 3.644, 21.134], [1.903, 1.622, 23.606], [3.084, 1.58, 21.943], [10.476, 9.164, 17.496], [5.059, 5.666, 21.19], [6.506, 4.202, 17.64], [4.132, 3.399, 22.096], [8.69, 1.438, 22.095], [0.686, 0.325, 20.035], [6.38, 6.225, 18.524], [6.814, 4.773, 22.84], [6.0, 0.015, 21.078], [4.744, 5.079, 16.757], [9.769, 7.05, 22.059], [7.216, 7.764, 23.871], [5.94, 6.637, 22.92], [3.431, 10.397, 18.148], [9.884, 10.192, 21.805], [1.508, 3.572, 21.806], [1.984, 8.668, 23.76], [6.786, 2.124, 22.042], [6.389, 8.814, 19.231], [0.63, 6.943, 23.52], [1.727, 6.832, 21.821], [4.841, 1.584, 20.417], [1.016, 6.702, 19.815], [7.754, 4.196, 20.281], [1.896, 5.048, 23.829], [3.913, 1.743, 18.65], [2.649, 3.071, 17.735], [5.696, 1.928, 17.773], [7.47, 0.975, 17.962], [1.182, 4.177, 15.64], [8.723, 5.26, 22.061], [9.717, 7.26, 18.195], [0.906, 2.302, 16.548], [8.11, 2.884, 18.11], [5.303, 7.308, 19.957], [3.027, 5.193, 22.121], [0.515, 3.405, 23.5], [10.11, 5.221, 20.191], [8.386, 8.56, 22.466], [9.899, 1.44, 23.788], [0.912, 8.588, 14.449], [2.276, 1.555, 20.055], [7.463, 0.704, 19.931], [7.383, 10.354, 22.464], [8.449, 6.45, 14.824], [9.92, 5.231, 23.841], [0.38, 0.642, 17.998], [5.4, 8.408, 21.683], [7.424, 6.991, 21.383], [3.413, 7.948, 20.179], [3.945, 6.784, 23.181], [4.311, 0.041, 22.368], [8.266, 5.457, 16.698], [0.751, 8.853, 19.474], [3.264, 4.863, 18.148], [8.54, 9.632, 17.906], [1.852, 6.965, 13.259], [0.691, 10.29, 23.394], [9.824, 1.881, 20.289], [7.009, 0.53, 16.042], [7.959, 9.654, 14.861], [5.311, 4.971, 14.824], [2.45, 3.7, 12.534], [4.318, 9.841, 14.063], [6.265, 1.872, 14.542], [4.352, 8.107, 12.672], [10.473, 6.863, 15.363], [1.262, 4.932, 13.723], [9.99, 9.581, 15.563], [4.607, 1.043, 13.758], [8.655, 8.046, 13.578], [8.034, 0.942, 13.683], [6.418, 3.579, 15.681], [9.984, 2.101, 15.134], [10.46, 5.474, 16.944], [9.342, 8.797, 12.006], [1.819, 8.94, 16.485], [9.412, 3.525, 19.496], [6.665, 5.883, 14.158], [2.34, 1.01, 16.065]]}, "structure_after_r2SCAN": {"cell_angstrom": [10.5, 10.5, 29.0], "elements": "O O Si Si Si O O O Si O O Si O O Si O Si O Si Si O O O O O Si O Si O O O O Si O Si Si O O Si O O O O Si O O O O O O Si O O Si O O O O O O Si O Si O Si Si O O O Si Si O O O O O O O Hf O O Hf O Hf O Hf Hf O Hf O Hf Hf O O Hf O O O Hf O O O O O O Hf O O Hf O O Hf O O Hf O Hf O Hf O Hf Hf Hf O Hf O Hf O O O Hf O O O O O O O O O Hf O O Hf O O In Ti O Ti In O O In O O O O O O In Ti O Ti O O", "tags": "1110001110011001101110100001111000000010001001111010111100111110101110002211112111212211122112112221222112211121111121111221221112121211221111121111111111111111111111", "positions_angstrom": [[5.499, 9.5, 10.769], [9.161, 1.895, 10.194], [9.219, 4.558, 12.101], [5.177, 0.056, 6.794], [10.236, 8.836, 7.18], [8.065, 0.122, 8.493], [4.838, 3.724, 10.743], [1.98, 9.44, 9.79], [9.527, 2.108, 13.715], [1.141, 4.42, 7.574], [4.697, 5.555, 5.614], [3.706, 6.904, 13.08], [10.587, 1.785, 12.542], [2.021, 5.082, 5.209], [1.091, 3.98, 6.007], [10.489, 7.843, 10.947], [3.278, 10.36, 16.541], [6.965, 6.523, 6.757], [8.069, 0.721, 10.003], [4.848, 4.79, 9.479], [1.26, 6.744, 9.119], [5.476, 10.496, 8.357], [8.109, 6.818, 9.166], [4.266, 1.364, 6.395], [8.49, 2.088, 6.764], [3.159, 6.142, 5.739], [2.283, 10.496, 5.424], [5.286, 0.342, 9.906], [8.682, 3.428, 13.154], [1.272, 1.592, 10.267], [5.742, 6.039, 10.015], [9.384, 10.019, 6.384], [2.674, 8.983, 5.937], [4.204, 9.258, 6.515], [2.622, 1.268, 6.407], [8.585, 3.684, 6.421], [8.774, 4.814, 7.601], [2.877, 6.382, 7.326], [2.276, 0.552, 9.539], [6.706, 0.15, 6.188], [2.934, 7.616, 5.055], [1.292, 8.655, 6.769], [0.31, 9.67, 12.842], [8.154, 0.487, 6.915], [1.854, 2.555, 5.829], [8.43, 10.058, 11.057], [3.219, 4.845, 9.304], [0.387, 3.857, 18.014], [4.023, 5.828, 11.939], [9.471, 7.399, 6.987], [4.112, 4.195, 12.169], [7.084, 4.106, 5.83], [7.13, 7.613, 11.517], [10.522, 2.274, 11.002], [6.553, 1.294, 10.29], [6.461, 9.525, 13.355], [10.009, 3.853, 5.574], [5.543, 4.683, 7.977], [2.811, 9.748, 13.842], [9.908, 5.605, 13.147], [7.246, 6.38, 10.461], [5.16, 3.933, 13.416], [0.811, 8.263, 9.626], [2.164, 1.002, 7.967], [6.048, 8.693, 12.039], [2.068, 5.464, 8.39], [10.382, 3.915, 11.136], [3.77, 0.871, 10.107], [8.015, 5.184, 11.236], [8.352, 6.4, 7.62], [6.032, 5.204, 6.504], [10.206, 9.215, 8.761], [9.79, 3.632, 22.295], [2.284, 10.492, 21.676], [4.624, 9.856, 15.779], [4.119, 6.289, 14.51], [2.058, 6.414, 17.92], [7.802, 8.046, 15.994], [3.727, 8.893, 22.124], [5.313, 4.202, 19.119], [3.058, 5.617, 20.022], [8.052, 7.943, 17.931], [10.369, 8.976, 23.939], [6.297, 3.923, 21.123], [2.315, 1.897, 23.601], [3.496, 1.856, 21.938], [10.807, 9.432, 17.48], [5.467, 5.94, 21.191], [6.883, 4.448, 17.605], [4.544, 3.674, 22.09], [9.102, 1.713, 22.09], [1.088, 0.582, 20.025], [6.746, 6.463, 18.513], [7.226, 5.048, 22.835], [6.399, 0.307, 21.099], [5.104, 5.32, 16.738], [10.181, 7.326, 22.053], [7.628, 8.039, 23.866], [6.352, 6.912, 22.914], [3.743, 10.69, 18.063], [10.295, 10.467, 21.799], [1.92, 3.848, 21.801], [2.396, 8.944, 23.754], [7.186, 2.38, 21.999], [6.74, 9.064, 19.171], [1.041, 7.219, 23.514], [2.138, 7.108, 21.816], [5.219, 1.844, 20.405], [1.444, 6.97, 19.81], [8.166, 4.473, 20.286], [2.307, 5.323, 23.824], [4.278, 2.001, 18.64], [3.02, 3.311, 17.691], [6.063, 2.171, 17.774], [7.834, 1.231, 17.949], [1.447, 4.384, 15.611], [9.135, 5.536, 22.055], [10.053, 7.516, 18.104], [1.229, 2.546, 16.517], [8.472, 3.136, 18.115], [5.691, 7.569, 19.95], [3.438, 5.469, 22.115], [0.927, 3.681, 23.495], [10.528, 5.498, 20.174], [8.797, 8.835, 22.461], [10.311, 1.716, 23.782], [1.197, 8.775, 14.395], [2.66, 1.822, 20.046], [7.852, 0.93, 19.9], [7.794, 10.629, 22.458], [8.703, 6.576, 14.804], [10.331, 5.506, 23.836], [0.72, 0.898, 17.987], [5.812, 8.684, 21.677], [7.834, 7.278, 21.367], [3.808, 8.241, 20.177], [4.357, 7.059, 23.176], [4.723, 0.316, 22.362], [8.593, 5.604, 16.657], [1.102, 9.099, 19.46], [3.641, 5.1, 18.13], [8.876, 9.876, 17.859], [2.097, 7.146, 13.222], [1.103, 10.566, 23.388], [10.223, 2.14, 20.287], [7.289, 0.703, 16.06], [8.21, 9.802, 14.871], [5.569, 5.122, 14.804], [2.6, 3.82, 12.602], [4.574, 10.037, 13.977], [6.536, 2.024, 14.573], [4.593, 8.2, 12.686], [10.768, 6.975, 15.228], [1.435, 5.15, 13.701], [10.26, 9.695, 15.532], [4.906, 1.234, 13.679], [8.817, 8.182, 13.567], [8.291, 1.07, 13.697], [6.704, 3.755, 15.666], [10.255, 2.259, 15.148], [10.802, 5.729, 16.937], [9.487, 8.905, 12.009], [2.122, 9.182, 16.433], [9.809, 3.795, 19.509], [6.927, 6.016, 14.121], [2.619, 1.243, 15.965]]}, "run_times": ["melt and quench of 2 cells with the learned potential PET-MAD, 64 runs (166 atoms): 2,006 to 6,057 s each on 4 vCPUs (AMD EPYC, Intel Xeon).", "r²SCAN relaxation, 127 runs (166 atoms): 87 to 971 s each on 16 vCPUs (AMD EPYC, Intel Xeon).", "HSE06 single point, 4 runs (166 atoms): 554 to 1,938 s each on 16 vCPUs (AMD EPYC, Intel Xeon)."]}